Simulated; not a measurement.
{"property": "energy of a planar fault", "host": "InP", "host_structure": "zinc-blende", "fault": "twin lamella three spacings thick on (1 1 1)", "series": ["The twin lamella three spacings thick on (1 1 1) in zinc-blende crystals", "Planar faults in zinc-blende InP"], "definition": "The energy is the excess over the perfect crystal, for each unit of the fault's area. The energy is the whole inclusion's, with both its faces.", "method": "r²SCAN, with plane waves and PAW, in a periodic cell of 30 atoms with no vacuum, and one fault in its 51 Å. The stacking defines the structure, so none was searched for. The atoms and the cell relaxed along the normal, keeping the threefold symmetry. The plane waves faded out smoothly about a cutoff of 360 eV, with Gaussian smearing of 0.01 eV, and energies are taken to zero width. It was relaxed on 7×7×1 k-points, and its energy is on 11×11×1. The DFT code's search for lower electronic states ran on each final structure, and included magnetic ones. HSE06, PBEsol and LDA repeated it as single points on r²SCAN's structures, at 300, 300 and 300 eV. The structures were scaled by 0.995 for PBEsol and 0.987 for LDA, which brings the pure host to that functional's own volume. HSE06 took the coarser mesh, and its energies add r²SCAN's change from that to the finer one. TASK gave band edges alone. There is no spin–orbit coupling, and no vibration or temperature. Neighbours are listed out to 3.12 Å, or to 1.22 times the nearest one's distance if that is more.", "known_errors": "Against measured intrinsic, I2 and single Shockley faults in 20 semiconductors, the median error was 10% (6 mJ/m²) in r²SCAN, 11% in HSE06, 18% in PBEsol and 29% in LDA. r²SCAN missed by a factor of 1.7 to 4.6 in ZnO, where it was low, and in GaN, InN, BeO, ZnS and ZnSe, where it was high. Other stackings' energies weren't checked. Cells half as long again moved 14 faults' energies by 1.2 mJ/m² (0.5%) on average, and at most by 9 (2.5%).", "fault_energy_mJ_per_m2": {"r2SCAN": 18.8, "HSE06": 16.1, "PBEsol": 18.2, "LDA": 21.0}, "agreement": "The methods agree on the sign. They span 4.9, or 26% of their mean size.", "band_edges": {"about": "These are one-electron levels of the repeated cell, with no exciton. Each shift is from the perfect crystal's edge, aligned by the atoms' potentials midway between faults, and a narrowing over the gap means that the bands overlap. r²SCAN looked for the edges at the crystal's valleys and along lines of the plane's zone, and the other functionals took its best k-points, which are in the cell's first two reciprocal vectors. A share is a level's within 8 Å of a fault's middle, where 33% of the atoms lie. A level that the fault binds weakly or repels depends on the faults' spacing, and on the field that their steps of potential leave between them. A shift away from the gap comes from the repetition, and a lone fault has none. Against 12 measured falls of an exciton's energy at stacking faults, HSE06's narrowing had a median error of 23% (0.03 eV). It was within 15% for six of seven faults in 4H-SiC and 78% too large for the (4,1) fault, and 31 to 52% too small in GaN, ZnO and GaAs. Other boundaries' levels weren't checked. Cells half as long again moved five narrowings by 0.02 eV (14%) on average, and more than doubled 3C-SiC's, which is polar.", "HSE06": {"perfect_gap_eV": 1.35, "narrowing_eV": -0.006, "last_filled_level": {"shift_eV": 0.007, "share_near_a_fault": 0.46, "k_in_the_plane": [0.0, 0.0]}, "first_empty_level": {"shift_eV": 0.013, "share_near_a_fault": 0.3, "k_in_the_plane": [0.0, 0.0]}}, "r2SCAN": {"perfect_gap_eV": 1.03, "narrowing_eV": -0.005, "last_filled_level": {"shift_eV": 0.008, "share_near_a_fault": 0.45, "k_in_the_plane": [0.0, 0.0]}, "first_empty_level": {"shift_eV": 0.013, "share_near_a_fault": 0.3, "k_in_the_plane": [0.0, 0.0]}}, "TASK": {"perfect_gap_eV": 1.811, "narrowing_eV": -0.007, "last_filled_level": {"shift_eV": 0.007, "share_near_a_fault": 0.43, "k_in_the_plane": [0.0, 0.0]}, "first_empty_level": {"shift_eV": 0.014, "share_near_a_fault": 0.28, "k_in_the_plane": [0.0, 0.0]}}, "agreement_on_the_narrowing": "Every method is within 0.01 of zero."}, "rise_in_an_electron's_potential_energy_across_the_fault_towards_the_cation_face_eV": {"r2SCAN": 0.03, "HSE06": 0.038, "PBEsol": 0.023, "LDA": 0.016}, "at_the_fault_r2SCAN": {"energy_for_each_cell_of_the_plane_meV": 17.8, "area_of_that_cell_ang2": 15.11, "on_the_coarser_mesh_mJ_per_m2": 18.5, "expansion_along_the_normal_ang": 0.016, "before_relaxing_mJ_per_m2": 19.3, "layers_by_cubic_or_hexagonal_stacking": "cccccchcchccccc", "nearest_inequivalent_atoms": [{"element": "P", "height_ang": -3.84, "stacking": "hexagonal", "neighbours_ang": "3 In at 2.557, 1 In at 2.565", "bader_charge_e": -0.98}, {"element": "In", "height_ang": -2.99, "stacking": "cubic", "neighbours_ang": "4 P at 2.557", "bader_charge_e": 0.98}, {"element": "P", "height_ang": -0.43, "stacking": "cubic", "neighbours_ang": "4 In at 2.558", "bader_charge_e": -0.98}, {"element": "In", "height_ang": 0.42, "stacking": "cubic", "neighbours_ang": "4 P at 2.558", "bader_charge_e": 0.98}, {"element": "P", "height_ang": 2.98, "stacking": "cubic", "neighbours_ang": "4 In at 2.558", "bader_charge_e": -0.98}, {"element": "In", "height_ang": 3.84, "stacking": "hexagonal", "neighbours_ang": "3 P at 2.559, 1 P at 2.565", "bader_charge_e": 0.98}]}, "perfect_crystal_r2SCAN": {"space_group": "F-43m (216)", "unstrained_cell_to_which_the_indices_refer": {"a_ang": 5.907, "b_ang": 5.907, "c_ang": 5.907, "alpha": 90.0, "beta": 90.0, "gamma": 90.0}, "bulk_modulus_at_fixed_shape_and_sites_GPa": 68, "unstrained_gap_eV": 1.03, "atoms": [{"element": "P", "neighbours_ang": "4 In at 2.558", "bader_charge_e": -0.98}, {"element": "In", "neighbours_ang": "4 P at 2.558", "bader_charge_e": 0.98}]}, "structure_r2SCAN": {"space_group": "P3m1 (156)", "cell_ang": [[4.177, 0.0, 0.0], [2.088, 3.617, 0.0], [0.0, 0.0, 51.172]], "atoms_ang": ["In 0.000 0.000 -0.008", "P 0.000 0.000 2.550", "In 4.177 2.411 3.402", "P 4.177 2.411 5.960", "In 2.088 1.206 6.813", "P 2.088 1.206 9.371", "In 0.000 0.000 10.223", "P 0.000 0.000 12.781", "In 4.177 2.411 13.633", "P 4.177 2.411 16.191", "In 2.088 1.206 17.043", "P 2.088 1.206 19.600", "In 0.000 0.000 20.457", "P 0.000 0.000 23.022", "In 2.088 1.206 23.874", "P 2.088 1.206 26.431", "In 4.177 2.411 27.283", "P 4.177 2.411 29.840", "In 0.000 0.000 30.696", "P 0.000 0.000 33.261", "In 4.177 2.411 34.113", "P 4.177 2.411 36.670", "In 2.088 1.206 37.522", "P 2.088 1.206 40.080", "In 0.000 0.000 40.933", "P 0.000 0.000 43.491", "In 4.177 2.411 44.343", "P 4.177 2.411 46.901", "In 2.088 1.206 47.753", "P 2.088 1.206 50.311"]}, "run_times": ["r²SCAN relaxation of the perfect crystal, in the DFT code (2 atoms): 7 s on 8 vCPUs (AMD EPYC).", "r²SCAN relaxation of a fault, with single points of it and of the perfect crystal, in the DFT code (30 atoms): 63 s on 16 vCPUs (AMD EPYC).", "HSE06 single points on r²SCAN's structures, in the DFT code (30 atoms): 349 s on 16 vCPUs (Intel Xeon).", "PBEsol search for the perfect crystal's volume, in the DFT code (2 atoms): 4 s on 8 vCPUs (AMD EPYC).", "PBEsol single points on r²SCAN's structures, in the DFT code (30 atoms): 88 s on 16 vCPUs (Intel Xeon).", "LDA search for the perfect crystal's volume, in the DFT code (2 atoms): 4 s on 8 vCPUs (AMD EPYC).", "LDA single points on r²SCAN's structures, in the DFT code (30 atoms): 56 s on 16 vCPUs (Intel Xeon).", "TASK single points on r²SCAN's structures, in the DFT code (30 atoms): 206 s on 16 vCPUs (Intel Xeon)."]}